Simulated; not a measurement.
{"formula": "Ca6In5", "space_group": "Immm", "property": "Bader charges", "method": {"name": "r²SCAN, with Bader's analysis of the density", "program": "our DFT code", "known_error": "In our tests on over 100 crystals, our DFT code's and VASP's mean charges of an element differed by 0.01 e in the median, and by about 0.3 e at most, in perchlorates, where our DFT code's match a calculation with all the electrons."}, "notes": ["Sites are numbered by element in the order of the structure's list, and are given only where an element's atoms differ by 0.05 e or more.", "A Bader charge is not an oxidation state: in a salt it's usually smaller, and in an alloy it also counts how the atoms share the space.", "Our own script averages the atoms' charges, and gives any maximum of the density on a bond between two like atoms of a non-metal or metalloid to those atoms.", "Electrons between the atoms, as in an electride, count as an atom's unless the density has a maximum there."], "values": {"mean_charges_e": {"Ca": 1.3, "In": -1.56}, "charges_of_unlike_sites_e": {"In1": -1.94, "In2": -1.19, "In3": -1.73}, "mean_basin_volumes_Å3": {"Ca": 16.9, "In": 46.8}}, "structure": {"cell": {"a": 5.349, "b": 7.775, "c": 16.131}, "sites": [["Ca", "4g", 0, 0.2535, 0], ["Ca", "8l", 0, 0.2469, 0.3379], ["In", "2b", 0, 0.5, 0.5], ["In", "4i", 0, 0, 0.1712], ["In", "4j", 0.5, 0, 0.3282]], "relaxed_in": "r²SCAN", "starting_structure": "a calculated one from the Alexandria database"}, "ground_state": {"method": "r²SCAN", "program": "our DFT code", "energy_above_hull_meV_per_atom": 37, "magnetic_order": "none"}, "run_times": {"this_property": ["Our DFT code, r²SCAN single point with Bader charges (11 atoms, 243 k-points): 23 s on 4 vCPUs (AMD EPYC)."]}}